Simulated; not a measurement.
{"step": "CCC* → C2* + C*", "face": "TaSi₂(10-12)", "about": "Part of a network of reactions for the thermal atomic layer deposition of TaSi2 on itself. The slab was cut from the crystal at rev-vdW-DF2's lattice (a = 4.800, c = 6.586 Å), and is 7.6 Å thick, with its lowest 52% of atoms held and Si outermost. In rev-vdW-DF2 it had the lowest surface energy of 24 endings of 6 low-index faces that aren't polar, each in its smallest cell, at chemical potentials midway between those of the film's equilibria with its two neighbouring solids. In rev-vdW-DF2's tests of this slab with Cl, CO and an adatom, a finer k-mesh than the energies' moved an energy of adsorption by up to 0.009 eV (0.6%), a wider cell (where the site was the same) by 0.01 eV (0.7%), and more held layers by 0.06 eV (3.8%), where the percentages are of those energies' mean size.", "method": "Plane-wave PAW DFT in our DFT code. rev-vdW-DF2 made the structures and vibrations, from starts that learned potentials proposed, and r²SCAN+rVV10, optB88-vdW and RPBE are single points on those structures. optB88-vdW is close kin to rev-vdW-DF2, so their agreement shows little, and RPBE has no dispersion, so it binds large fragments too weakly. A star marks what is adsorbed. Each fragment is alone in its cell on a clean face, where a film that grows is crowded and rough. Energies are electronic, with no zero-point energy unless they say so. The slab is Ta27Si60, with its lowest 45 atoms held, in a cell of 1.53 nm² by 22.5 Å, with a dipole correction. Its k-mesh is 2×2 shifted for structures and 3×3 shifted for energies, which are extrapolated from a Gaussian smearing of 0.2 eV. Each energy had a search for lower electronic states. rev-vdW-DF2's also tested for a magnet, and the other methods have spin only where it found one. Wavenumbers are with the slab held still, so by the reduced mass the stretch of a bond to one of its atoms is too low, by up to about half where that atom is much the lighter. Reactants and products are each at their lowest found, and apart, from runs that aren't among those timed here. Atoms count as bonded within 1.22 times the sum of their covalent radii plus 0.1 Å, and hollows of different stacking aren't told apart.", "search": "The learned potential PET-MAD began 18 scans and 40 guesses with the bonds half made, and refined the lowest, which it also tried at 24 other places. Another learned potential climbed from 32 copies of the lowest tops. DFT tried 3 of the lowest paths, and a lower one may exist. Moves between sites and conformers are taken to be faster than the step. One calculator jumped between all these structures, which is the likely cause of any warning on its trajectory's energy.", "known_errors": ["Against 15 barriers of small molecules on Ru, Rh, Ir and NiAl, derived from measurements (three are those of functionals that match molecular beams, one of them RPBE), the mean absolute error was 0.41 eV (46% of the mean size) in rev-vdW-DF2, 0.50 (55%) in r²SCAN+rVV10, 0.35 (39%) in optB88-vdW and 0.16 (18%) in RPBE. On average rev-vdW-DF2 put the 7 from the gas 0.56 eV (77%) too low, the 5 splittings on the surface 0.29 eV (31%) too low and the 3 recombinations 0.28 eV (22%) too high. In rev-vdW-DF2, 29 differences between them of over 0.2 eV (0.87 on average) were 58% off, and 86% had the right sign. So rev-vdW-DF2 missed our pass mark (0.2 eV and 25%, with differences under 50% off and 85% right in sign). RPBE met it. Trends between faces are barely tested. No measured case had a halogen, a precursor or a large ligand, or was on Mo or a silicide.", "No measured case had B, Si, P, a bare cluster or a C–C scission, and the error in an energy of formation grows with each atom.", "A random 162 steps were searched again on PET-MAD alone, about three times as hard and from another seed. In rev-vdW-DF2 its top was over 0.1 eV lower (about 14% of a typical barrier) in 24, and that much higher in 11. Only 10 of the lower ones were converged saddles that lead to the products, and those were at most 0.5 eV lower.", "As a test of the program alone, VASP made r²SCAN+rVV10 single points on the same structures for 1099 steps of smaller fragments without spin. Its barriers differed from our DFT code's by a mean 0.004 eV (0.6% of their mean size), and by at most 0.03."], "outcome": "The top is a saddle that was converged on DFT's forces, with a negative curvature along its mode. DFT relaxations from its two sides gave the structures before and after it. Those could stop at 0.05 eV/Å, so either may be a shelf and no true minimum.", "top_above_the_reactants_eV": {"rev-vdW-DF2": 1.9, "r²SCAN+rVV10": 1.98, "optB88-vdW": 1.87, "RPBE": 1.95, "range": "0.11 eV, 6% of their mean size (0.11 eV without RPBE)"}, "reaction_energy_eV": {"rev-vdW-DF2": 0.87, "r²SCAN+rVV10": 1.03, "optB88-vdW": 0.85, "RPBE": 0.88, "range": "0.18 eV, 20% of their mean size (0.18 eV without RPBE)", "signs": "agree"}, "rates": {"about": "By transition-state theory, at kT/h over the highest in free energy of the top and the two sides, with no tunnelling, diffusion or count of equivalent paths. Where two fragments meet, a constant is per site, and is to be multiplied by both coverages. The adsorbate's atoms vibrate harmonically on a rigid slab, with imaginary modes and those under 50 cm⁻¹ raised to that, which understates the entropy of what is loosely bound.", "°C": [200, 300, 400], "forward": {"rev-vdW-DF2_zero_point_change_to_the_top_eV": -0.05, "rev-vdW-DF2_prefactor_over_the_top_at_300_°C_per_s": "7.4e+12", "log10_rate_constant_per_s": {"rev-vdW-DF2": [-6.8, -3.4, -0.9], "r²SCAN+rVV10": [-7.8, -4.1, -1.6], "optB88-vdW": [-6.6, -3.2, -0.7], "RPBE": [-7.4, -3.9, -1.3], "range": [1.2, 0.9, 0.9], "range_without_RPBE": [1.2, 0.9, 0.9]}}, "backward": {"rev-vdW-DF2_zero_point_change_to_the_top_eV": 0.0, "rev-vdW-DF2_prefactor_over_the_top_at_300_°C_per_s": "8.7e+12", "log10_rate_constant_per_s": {"rev-vdW-DF2": [1.9, 3.9, 5.3], "r²SCAN+rVV10": [2.8, 4.6, 5.9], "optB88-vdW": [2.0, 4.0, 5.3], "RPBE": [1.5, 3.6, 5.0], "range": [1.3, 1.0, 0.9], "range_without_RPBE": [0.9, 0.7, 0.6]}}}, "in_rev-vdW-DF2": {"apart": {"CCC*": "C to 2 Si and 1 Ta; C to 1 Ta; C to 1 Si and 2 Ta", "C*": "C to 1 Si and 2 Ta", "C2*": "C to 1 Si and 2 Ta; C to 2 Si and 1 Ta"}, "along_the_path": {"before": {"eV_against_the_top_on_the_structures_mesh": -1.65, "parting_C1–C2_Å": 1.39, "bonded": "C to 1 Si and 2 Ta; C to 1 Si and 1 Ta; C to 2 Si and 1 Ta"}, "top": {"eV_against_the_top_on_the_structures_mesh": 0.0, "parting_C1–C2_Å": 2.12, "bonded": "C to 1 Si and 2 Ta; C to 1 Si and 1 Ta; C to 2 Si and 1 Ta"}, "after": {"eV_against_the_top_on_the_structures_mesh": -0.42, "parting_C1–C2_Å": 2.78, "bonded": "C to 1 Si and 2 Ta; C to 2 Si and 1 Ta; C to 1 Si and 1 Ta"}}, "at_the_top": {"bonds_to_the_slab_Å": {"C1–Si(s)": [1.85], "C1–Ta(s)": [2.02, 2.2], "C2–Si(s)": [1.79], "C2–Ta(s)": [2.36], "C3–Si(s)": [1.87, 1.94], "C3–Ta(s)": [2.43]}, "own_bonds_Å": {"C2–C3": 1.33}, "bader_charge_e": -3.64, "bader_charges_e": {"C1": -1.47, "C2": -0.87, "C3": -1.29}, "work_function_eV": {"clean": 4.94, "with_it": 4.83}, "d_band_centre_of_the_bonded_atoms_when_clean_eV": 0.59, "largest_move_of_a_slab_atom_Å": 0.68, "wavenumbers_cm-1": "255i 347 361 406 425 534 612 690 1507", "structure_Å": "C1 0.00 0.00 -0.13; C2 -2.04 -0.02 0.43; C3 -2.86 1.02 0.36; Ta(s) -1.30 1.12 -1.51; Ta(s) 1.72 0.04 -1.20; Si(s) -1.09 -1.49 0.01; Si(s) -4.25 0.08 -0.62; Si(s) -2.87 2.88 0.10"}}, "notes_on_the_results": {"doubts": ["CCC* moves an atom of the slab by 0.9 Å, so it doesn't simply lie on the face as that was cut.", "C* moves an atom of the slab by 0.83 Å, so it doesn't simply lie on the face as that was cut."]}, "run_times": ["a search for a fragment's poses with the learned potential PET-MAD (90 atoms): 943 s on 16 vCPUs (Intel Xeon).", "a search for a step's saddles with the learned potential PET-MAD (90 atoms): 914 s on 16 vCPUs (AMD EPYC).", "rev-vdW-DF2 search for a saddle and its ends in our DFT code, with the learned potential PET-MAD choosing the steps, 2 runs (90 atoms): 501 to 652 s each on 16 vCPUs (AMD EPYC).", "rev-vdW-DF2 relaxation of a slab in our DFT code (87 atoms): 36 s on 16 vCPUs (AMD EPYC).", "rev-vdW-DF2 single point on a slab in our DFT code, with a search for lower electronic states, 3 runs (87 to 90 atoms): 24 to 911 s each on 16 vCPUs (AMD EPYC, Intel Xeon).", "r²SCAN+rVV10 single point on a slab in our DFT code, with a search for lower electronic states, 2 runs (87 to 90 atoms): 109 to 192 s each on 16 vCPUs (AMD EPYC).", "optB88-vdW single point on a slab in our DFT code, with a search for lower electronic states, 2 runs (87 to 90 atoms): 45 to 82 s each on 16 vCPUs (AMD EPYC, Intel Xeon).", "RPBE single point on a slab in our DFT code, with a search for lower electronic states, 2 runs (87 to 90 atoms): 39 to 58 s each on 16 vCPUs (AMD EPYC).", "searches for saddles and their ends with a learned potential, and not DFT (90 atoms): 7 s on one shared H100.", "rev-vdW-DF2 force constants of an adsorbate by finite differences in our DFT code (90 atoms): 334 s on 16 vCPUs (AMD EPYC)."]}